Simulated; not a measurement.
{"formula": "Sc2MnRh5B2", "space_group": "P4/mbm", "property": "Bader charges", "method": {"name": "r²SCAN, with Bader's analysis of the density", "program": "our DFT code", "known_error": "In our tests on over 100 crystals, our DFT code's and VASP's mean charges of an element differed by 0.01 e in the median, and by about 0.3 e at most, in perchlorates, where our DFT code's match a calculation with all the electrons."}, "notes": ["Sites are numbered by element in the order of the structure's list, and are given only where an element's atoms differ by 0.05 e or more.", "A Bader charge is not an oxidation state: in a salt it's usually smaller, and in an alloy it also counts how the atoms share the space.", "Our own script averages the atoms' charges, and gives any maximum of the density on a bond between two like atoms of a non-metal or metalloid to those atoms.", "Electrons between the atoms, as in an electride, count as an atom's unless the density has a maximum there.", "The remaining notes are on the crystal's structure and ground state.", "r²SCAN can give a metal moments that are too large, or that the real one lacks, and can choose the wrong order."], "caution": "The crystal's structure or ground state is in some doubt; see the notes after the results.", "values": {"mean_charges_e": {"Sc": 1.65, "Mn": 0.71, "Rh": -0.76, "B": -0.1}, "charges_of_unlike_sites_e": {"Rh1": -0.59, "Rh2": -0.8}, "mean_basin_volumes_Å3": {"Sc": 9.8, "Mn": 11.1, "Rh": 17.4, "B": 7.4}}, "structure": {"cell": {"a": 9.33, "c": 3.046}, "sites": [["Sc", "4g", 0.1757, 0.6757, 0], ["Mn", "2a", 0, 0, 0], ["Rh", "2c", 0, 0.5, 0.5], ["Rh", "8j", 0.0707, 0.2189, 0.5], ["B", "4g", 0.3752, 0.8752, 0]], "relaxed_in": "r²SCAN", "starting_structure": "a measured one from the Crystallography Open Database"}, "ground_state": {"method": "r²SCAN", "program": "our DFT code", "energy_above_hull_meV_per_atom": 0, "magnetic_order": "ferromagnetic", "kind_of_order_is_decided_in_this_method": false}, "notes_on_the_results": {"notes": ["The remaining notes are on the crystal's structure and ground state.", "The magnetic order is undecided, since the lowest states are too close to rank with confidence."]}, "run_times": {"this_property": ["Our DFT code, r²SCAN single point with Bader charges (20 atoms, 324 k-points, spin-polarised): 55 s on 16 vCPUs (AMD EPYC)."]}}